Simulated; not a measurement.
{"formula": "Sr2TaMoO6", "space_group": "Fm-3m", "property": "altermagnetism and spin splitting", "method": {"name": "r²SCAN+U (U = 2.7 eV on Mo)", "program": "dft", "known_error": "Its classing of a given order agreed with a second analysis for all 137 antiferromagnets in our tests, so it is as sure as the calculated order and structure."}, "notes": ["These values belong to the calculated collinear order, which may well not be the real one, and another order would have others.", "The values leave out spin–orbit coupling.", "The remaining notes are on the crystal's structure and ground state.", "The gap in r²SCAN+U may be too narrow, but a U on Mo or W can also open a gap in a crystal that is really a metal.", "r²SCAN+U can choose the wrong magnetic order, or give one to a crystal that really has none."], "values": {"is_altermagnet": false, "largest_spin_moment_within_a_sphere_μB": 1.61}, "structure": {"cell": {"a": 8.101}, "sites": [["Sr", "8c", 0.25, 0.25, 0.25], ["Ta", "4a", 0, 0, 0], ["Mo", "4b", 0.5, 0.5, 0.5], ["O", "24e", 0.2433, 0, 0]], "relaxed_in": "r²SCAN+U (U = 2.7 eV on Mo)", "starting_structure": "a calculated one from the Alexandria database"}, "ground_state": {"method": "r²SCAN+U", "program": "dft", "energy_above_hull_meV_per_atom": 22, "magnetic_order": "antiferromagnetic"}, "notes_on_the_results": {"notes": ["In the calculated order, spins are opposed in 2/3 of the Mo–Mo pairs at 5.73 Å and in none at 8.10 Å. The real crystal's pattern can be another.", "It isn't an altermagnet, since a translation takes one spin's atoms to the other's, which makes the two spins' bands the same at every k-point. None of the orders that were searched is one.", "The remaining notes are on the crystal's structure and ground state.", "The crystal lies 22 meV per atom above another structure of this formula, one from Alexandria in space group P2_1/c."]}}